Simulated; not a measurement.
{"formula": "Hf3IrCu2", "space_group": "P-3m1", "property": "electric field gradients and quadrupole couplings", "method": {"name": "r²SCAN", "program": "dft", "known_error": "These runs use's own PAW data, which differ from the ground state's."}, "notes": ["The gradients are for atoms at rest. Vzz is the tensor's principal value of largest size. A coupling is the size of eQVzz/h, for the isotope's tabulated quadrupole moment Q (Stone, IAEA, INDC(NDS)-0833, 2021). A site's number counts its element's sites in the structure's order.", "Spin–orbit coupling is left out, which can move the gradients at and beside Hf and Ir. In our tests it moved some heavy elements' by next to nothing, and Bi's in Bi₂Se₃ by over half."], "caution": "Some of these results are doubtful; see the notes after them.", "values": {"sites": {"Hf1": {"Vzz_1e21_V_per_m2": -8.46, "asymmetry": 0.0, "isotope": "177Hf", "quadrupole_coupling_size_MHz": 689, "highest_NQR_line_MHz": 148}, "Hf2": {"Vzz_1e21_V_per_m2": 5.74, "asymmetry": 0.0, "isotope": "177Hf", "quadrupole_coupling_size_MHz": 468, "highest_NQR_line_MHz": 100}, "Ir": {"Vzz_1e21_V_per_m2": 5.78, "asymmetry": 0.0, "Vzz_axis": "along c (towards a neighbouring Hf)", "isotope": "191Ir", "quadrupole_coupling_size_MHz": 114, "highest_NQR_line_MHz": 57.0}, "Cu": {"Vzz_1e21_V_per_m2": 0.59, "asymmetry": 0.0, "isotope": "63Cu", "quadrupole_coupling_size_MHz": 3.13, "highest_NQR_line_MHz": 1.56}}}, "structure": {"cell": {"a": 4.566, "c": 5.638}, "sites": [["Hf", "1a", 0, 0, 0], ["Hf", "2d", "1/3", "2/3", 0.3345], ["Ir", "1b", 0, 0, 0.5], ["Cu", "2d", "1/3", "2/3", 0.8513]], "relaxed_in": "r²SCAN", "starting_structure": "a calculated one from the Alexandria database"}, "ground_state": {"method": "r²SCAN", "program": "dft", "energy_above_hull_meV_per_atom": 29, "magnetic_order": "none"}, "notes_on_the_results": {"notes": ["By Löwdin's projections in the DFT code, Ir's d orbitals hold 7.93 electrons, and dxy + dx²−y² − (dxz + dyz)/2 − dz² is −0.01, with z along the axis of Vzz. These counts move charge from anions to cations, so they compare only between sites with like neighbours, and to about 0.03 electron. A positive imbalance makes Vzz more positive, but uneven p orbitals, which aren't counted, often outweigh it.", "The gradient at Ir is less sure than the known error says.", "At Hf1, Hf2 and Cu, a coarser mesh of k-points may change the gradient by up to a quarter, or by 0.04 × 10²¹ V/m² where it is small."]}, "run_times": {"this_property": ["r²SCAN single point with electric field gradients (6 atoms, 3,888 k-points): 3.3 min on 4 vCPUs (Intel Xeon).", "r²SCAN single point with electric field gradients on a coarser k-mesh as a check (6 atoms, 2,112 k-points): 73 s on 4 vCPUs (Intel Xeon).", "r²SCAN single point (6 atoms, 972 k-points): 21 s on 4 vCPUs (AMD EPYC).", "Together these used 20 vCPU-minutes."]}}